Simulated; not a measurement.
{"formula": "Mn6Ge2B", "space_group": "P-62m", "property": "dilute substitutional solute", "of": {"solute": "Zr"}, "method": {"name": "r²SCAN supercell, relaxed in a fixed cell and corrected for its strain", "program": "dft", "known_error": "In pure non-magnetic metals, plain r²SCAN missed 22 measured heats of solution by 0.13 eV on average and up to 0.5, 32 changes of volume by 0.6 Å³ and up to 3.8, with transition metals' the worst, and 18 bindings with a vacancy by 0.07 eV and up to 0.2, and all three heats at saturation were 0.3 to 0.7 eV too high; no compound was checked; no magnet was checked in this functional."}, "notes": ["One atom of Zr took the place of one of Mn or Ge or B in a ferromagnetic supercell of 81 atoms that repeats every 9.5 Å, and the atoms were relaxed in the fixed cell. Each of four unlike sites was calculated.", "An element's sites are numbered in the order in which the structure lists them.", "The remaining notes are on the crystal's structure and ground state.", "r²SCAN can give a metal moments that are too large, or that the real one lacks, and can choose the wrong order.", "r²SCAN's large moments on Mn made several metals' volumes over 5% too large in our tests."], "structure": {"cell": {"a": 6.468, "c": 3.176}, "sites": [["Mn", "3f", 0.2347, 0, 0], ["Mn", "3g", 0.6109, 0, 0.5], ["Ge", "2c", "1/3", "2/3", 0], ["B", "1b", 0, 0, 0.5]], "relaxed_in": "r²SCAN", "starting_structure": "a guess, made by putting other elements into another crystal's structure, and relaxing or resizing it with learned potentials"}, "values": {"replaces": "Mn", "site": ["Mn", "3g", 0.6109, 0, 0.5], "heat_of_solution_from_its_element_eV": -0.73, "chemical_potential_of_the_replaced_atom_for_that_heat_from_its_element_eV": -0.09, "heat_of_solution_at_saturation_eV": 0.91, "change_of_volume_Å3_per_solute_atom": 6.5, "solute_moment_μB": -0.4}, "ground_state": {"method": "r²SCAN", "program": "dft", "energy_above_hull_meV_per_atom": 21, "magnetic_order": "ferromagnetic"}, "notes_on_the_results": {"notes": ["Its heat of solution on Mn2 is −0.73 eV, counted from ω-Zr (space group P6/mmm, lower in r²SCAN than its usual form), so dissolving it gives off heat. By these energies the host lies above a mixture of other phases, and so can't grow in equilibrium. The conditions that those would set stand in for its growth, and of them the one that favours the solute most is taken, with a chemical potential, counted from the element at 0 K, of −0.09 eV for Mn, in equilibrium with solid Mn₅Ge₂ from the Materials Project and solid Mn₅Ge₃ from the Materials Project. The heat would be 0.33 eV on Mn1, 1.58 eV on Ge and 3.03 eV on B, in the growth that favours each. So those differences needn't be site preferences. The Zr prefers the site of Mn2 to that of Ge by 2.42 eV where the host is grown poorest in Mn, and the site of Mn2 to that of Ge by 2.26 eV where it is poorest in Ge or B. At saturation the heat on Mn2 is 0.91 eV, with chemical potentials, counted from the elements at 0 K, of −1.59 eV for Zr and −0.05 eV for Mn, in equilibrium with solid Mn₅Ge₂ from the Materials Project, solid Mn₄Ge from our own calculations and solid ZrMnGe from the Materials Project. That heat depends on how stable solid Mn₄Ge really is, for which only a predicted structure was used. The higher the heat at saturation, the less dissolves. The host lies 21 meV per atom above its competing phases of other formulas, and is taken as level with them for the chemical potentials, which is a convention: setting them by the host and some of those phases could move a heat by many times that much.", "With the Zr on Mn2, relaxing moves the nearest atoms: 1 B by 0.07 Å outwards; 4 Ge by 0.15 Å outwards; 6 Mn by 0.03 Å outwards. The Zr ends 0.05 Å off the site, and as nearest neighbours has 1 B at 2.64 Å, 4 Ge at 2.69 Å and 6 Mn at 2.77 to 2.90 Å. By the cell's stress and the host's bulk modulus, each atom of Zr would swell the crystal by 6.5 Å³, or 51% of a mean atom's volume. For the fixed cell's strain, 0.01 eV has been taken off its energy there. The Zr has a moment of 0.40 μB, against the host's. It changes the crystal's net moment by −5.61 μB.", "On Mn1 the Zr would change the volume by +9.0 Å³, has a moment of 0.37 μB against the host's, and has 2 B at 2.44 Å, 2 Ge at 2.68 Å and 8 Mn at 2.70 to 2.91 Å. On Ge it would change the volume by +10.6 Å³, has a moment of 0.39 μB against the host's, and has 9 Mn at 2.61 to 2.68 Å and 2 Ge at 3.06 Å. On B it would change the volume by +23.5 Å³, has a moment of 0.39 μB against the host's, and has 9 Mn at 2.48 to 2.67 Å.", "No site between the atoms was calculated. Each cell was relaxed again after the Zr had been pushed 0.3 Å off its place, so that no symmetry could hold it. That gained no more than 0.02 eV. A lower form may still have been missed. Zero-point motion and the entropy of vibrations are left out."]}, "run_times": {"this_property": ["Choice of a supercell: 2 s on 16 vCPUs (Intel Xeon).", "r²SCAN single point, 15 runs (spin-polarised): from 21 s (9 atoms, 1,350 k-points) to 8.8 min (81 atoms, 150 k-points) on 16 vCPUs, summing to 44 min.", "r²SCAN relaxation in a fixed cell, 12 runs (81 atoms, 3×3×3 k-mesh, spin-polarised): from 1.9 min (5 steps) to 9.5 min (8 steps) on 16 vCPUs, summing to 54 min.", "Together these used 26 vCPU-hours.", "Its runs, timed or not, include those on the perfect crystal, but not any shared ones behind its elements' energies and its competing phases."]}}